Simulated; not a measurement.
{"formula": "LaBi2Sb2", "space_group": "Cmcm", "property": "orbital make-up of the electronic states", "method": {"name": "r²SCAN+rVV10, with Löwdin's projections of the states", "program": "our DFT code", "known_error": "In our tests on 61 crystals, our DFT code and VASP agreed within 0.05 eV on a centre and 1 point on a share nine times in ten, but another choice of orbitals often changes a share by 10 to 60% of itself, and typically moves a centre by 0.1 eV, or by 0.3 for an early metal's d and 0.7 for a metal's p."}, "notes": ["Our DFT code projects the states on free atoms' orbitals, made orthogonal by Löwdin's method, and our own script averages over energy, so counts and shares are approximate.", "A shell's centre is the mean energy of the middle 80% of its filled states, over all its element's atoms, and its marks are the means around their 10% and 90% points. Its count includes its share of the bonds, so a formally empty shell has one too.", "Energies are from the Fermi level, and states are counted down to −12 eV, or −17 for La 5d, Bi 6s, Bi 6p, Sb 5s and Sb 5p. A shell may have gaps between its marks, so its centre is a mean and needn't be a level. Weight in a distant band can pull a mark far out, and the centre too.", "Densities of states are of both spins, and are converged to about 5%, except beside narrow peaks and in dips. Those at the Fermi level are averaged over about 0.1 eV, so beside a steep edge they take in its tail.", "The rest of the states lies in shells that aren't named, such as most elements' outer s, or in no orbital, as between the atoms. Most metals' empty p shells aren't projected on, so their neighbours' counts and shares take in part of that weight.", "The d shell of La is wide enough to take in part of the neighbours' states, so its weight in the filled states and at the Fermi level can be too high.", "The f shell of La is empty in the free atom, so its count is mixed in from other states, and its weight in the filled states and at the Fermi level depends much on the projection.", "These states are calculated without spin–orbit coupling, which would split Bi 6p and Sb 5p."], "values": {"filled_shells": {"La 5d": {"electrons_per_atom": 2.2, "centre_eV": null, "lower_mark_eV": null, "upper_mark_eV": -0.7}, "La 4f": {"electrons_per_atom": 0.2, "centre_eV": -1.52, "lower_mark_eV": -4.9, "upper_mark_eV": -0.3}, "Bi 6s": {"electrons_per_atom": 1.9, "centre_eV": -11.04, "lower_mark_eV": -12.8, "upper_mark_eV": -5.9}, "Bi 6p": {"electrons_per_atom": 3.0, "centre_eV": -2.92, "lower_mark_eV": null, "upper_mark_eV": -0.7}, "Sb 5s": {"electrons_per_atom": 1.6, "centre_eV": -9.15, "lower_mark_eV": -10.8, "upper_mark_eV": -6.0}, "Sb 5p": {"electrons_per_atom": 3.4, "centre_eV": -2.53, "lower_mark_eV": -5.2, "upper_mark_eV": -0.9}}, "states_at_the_fermi_level_per_eV_per_atom": 0.37, "mean_states_per_eV_per_atom_in_ranges_from_the_fermi_level": {"−1.5 to 0 eV": 0.53, "−0.3 to 0 eV": 0.4, "0 to 0.3 eV": 0.53, "0 to 1.5 eV": 0.58}, "shares_at_the_fermi_level_percent": {"Bi 6p": 48, "Sb 5p": 25, "La 5d": 15, "La 4f": 4, "Bi 6s": 3, "Sb 5s": 2, "the rest": 4}, "states_at_the_fermi_level_per_eV_per_atom_of_its_element": {"La 5d": 0.27, "La 4f": 0.072, "Bi 6s": 0.026, "Bi 6p": 0.44, "Sb 5s": 0.019, "Sb 5p": 0.23}}, "structure": {"cell": {"a": 4.395, "b": 31.569, "c": 4.542}, "sites": [["La", "4c", 0, 0.1698, 0.25], ["Bi", "4c", 0, 0.5353, 0.25], ["Bi", "4c", 0, 0.9296, 0.25], ["Sb", "4c", 0, 0.359, 0.25], ["Sb", "4c", 0, 0.7504, 0.25]], "relaxed_in": "r²SCAN+rVV10", "starting_structure": "a calculated one from the Alexandria database"}, "ground_state": {"method": "r²SCAN+rVV10", "program": "our DFT code", "energy_above_hull_meV_per_atom": 100, "magnetic_order": "none"}, "notes_on_the_results": {"notes": ["Part of La 5d lies far down, among the s bands, which pull its lower mark down to −8.5 eV, and can pull its centre too, which comes out at −2.69 eV, so neither is given as a value.", "Part of Bi 6p lies far down, among the s bands, which pull its lower mark down to −7.2 eV, so that isn't given as a value.", "Within 1.5 eV of the Fermi level the density of states, per eV and atom and averaged over about 0.1 eV, is highest (1.01) at −1.45 eV. Within 1.5 eV of the Fermi level it is lowest (0.36) at −0.90 eV."]}, "run_times": {"this_property": ["Our DFT code, r²SCAN+rVV10 single point with density of states (10 atoms, 8×8×8 k-mesh, 15×15×15 k-mesh for the density of states): 84 s on 16 vCPUs (AMD EPYC)."]}}